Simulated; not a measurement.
{"formula": "Ba3Mo2O9", "space_group": "R-3c", "property": "Bader charges", "method": {"name": "r²SCAN, with Bader's analysis of the density", "program": "our DFT code", "known_error": "In our tests on over 100 crystals, our DFT code's and VASP's mean charges of an element differed by 0.01 e in the median, and by about 0.3 e at most, in perchlorates, where our DFT code's match a calculation with all the electrons."}, "notes": ["Sites are numbered by element in the order of the structure's list, and are given only where an element's atoms differ by 0.05 e or more.", "A Bader charge is not an oxidation state: in a salt it's usually smaller, and in an alloy it also counts how the atoms share the space.", "Our own script averages the atoms' charges, and gives any maximum of the density on a bond between two like atoms of a non-metal or metalloid to those atoms.", "The remaining notes are on the crystal's structure and ground state.", "In a wide-gap oxide of Ti, V, Nb, Ta, Mo or W, the gap in r²SCAN is typically 0 to 15% below the measured edge of absorption, by our tests."], "structure": {"cell": {"a": 10.131, "c": 13.934}, "sites": [["Ba", "18e", 0.327, 0, 0.25], ["Mo", "12c", 0, 0, 0.1441], ["O", "18e", 0.8537, 0, 0.25], ["O", "36f", 0.0004, 0.161, 0.4102]], "relaxed_in": "r²SCAN", "starting_structure": "a calculated one from the Alexandria database"}, "values": {"mean_charges_e": {"Ba": 1.65, "Mo": 2.77, "O": -1.17}, "charges_of_unlike_sites_e": {"O1": -1.28, "O2": -1.11}, "mean_basin_volumes_Å3": {"Ba": 22.7, "Mo": 8.6, "O": 13.4}}, "ground_state": {"method": "r²SCAN", "program": "our DFT code", "energy_above_hull_meV_per_atom": 8, "magnetic_order": "none"}, "run_times": {"this_property": ["Our DFT code, r²SCAN single point with Bader charges (28 atoms, 108 k-points): 15 s on 16 vCPUs (AMD EPYC)."]}}